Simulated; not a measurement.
{"fragment": "CH2OH", "formula": "CH3O", "covered_by": "(EtCp)*, 3 in the cell, or 1.9 a nm²", "abbreviations": {"EtCp": "ethylcyclopentadienyl, C7H9"}, "face": "Ru(0001)", "about": "Part of a network of reactions for the thermal atomic layer deposition of Ru on itself. The slab was cut from the crystal at rev-vdW-DF2's lattice (a = 2.711, c = 4.276 Å), and is 6.4 Å thick, with its lowest 50% of atoms held. In rev-vdW-DF2's tests of this slab with Cl, CO and an adatom, a finer k-mesh than the energies' moved an energy of adsorption by up to 0.01 eV (0.5%), a wider cell (where the site was the same) by 0.01 eV (0.6%), and more held layers by 0.07 eV (3.3%), where the percentages are of those energies' mean size.", "method": "Plane-wave PAW DFT in our DFT code. rev-vdW-DF2 made the structures and vibrations, from starts that learned potentials proposed, and r²SCAN+rVV10, optB88-vdW and RPBE are single points on those structures. optB88-vdW is close kin to rev-vdW-DF2, so their agreement shows little. RPBE has no dispersion, so it binds large fragments too weakly, to the slab and to each other. A star marks what is adsorbed. Energies are electronic, with no zero-point energy unless they say so. PET-MAD ran with D3 dispersion. The slab is Ru100, with its lowest 50 atoms held, in a cell of 1.59 nm² by 25 Å, with a dipole correction. Its k-mesh is 2×2 shifted for structures and 3×3 shifted for energies, which are extrapolated from a Gaussian smearing of 0.2 eV. Each energy had a search for lower electronic states. rev-vdW-DF2's also tested for a magnet, and the other methods have spin only where it found one. In a bond or a structure the slab's atoms are marked (s) and the layer's (l), and z is from the slab's highest atom under the layer alone. Atoms count as bonded within 1.22 times the sum of their covalent radii plus 0.1 Å, and hollows of different stacking aren't told apart. Wavenumbers are with the slab held still, so by the reduced mass the stretch of a bond to one of its atoms is too low, by up to about half where that atom is much the lighter. The layer is held still too, so the stretch of a heavy atom's bond to one of its light atoms can be several times too low. The layer's copies are spectators, and whatever the equation names is added to them. Every structure has that same count, which stay whole on the slab but are arranged anew, and its energy is taken against the layer alone, as its own search arranged it, which needn't be the lowest way. What is added can squeeze the spectators into the rest of a small cell, which can cost more than on a wide face at this coverage. Only a metal atom that is added, bare or in a complex, may bond to spectators, and not if one of its ligands is their like. Any other bond to one counts as another species, and so as another step. Whether such a layer would form, or last at a process's temperature, isn't tested here.", "the_layer_alone_in_rev-vdW-DF2": {"copies_by_their_bonds": {"C to 1 Ru (×4); C to 2 Ru": 2, "C to 1 Ru (×5)": 1}}, "known_errors": ["Against 9 binding energies of H, O and small molecules on Ru, Rh and Ir, derived from measurements, the mean absolute error was 0.33 eV (29% of the mean size) in rev-vdW-DF2, 0.49 (43%) in r²SCAN+rVV10, 0.33 (29%) in optB88-vdW and 0.29 (25%) in RPBE. In rev-vdW-DF2, all of them were too strong. RPBE's error is mostly that of NH₃ and two alkanes, which it binds too weakly or not at all. In rev-vdW-DF2, 7 differences between them of over 0.2 eV (0.61 on average) were 25% off, and 100% had the right sign. So rev-vdW-DF2 missed our pass mark (0.2 eV and 25%, with differences under 50% off and 85% right in sign). Trends between faces are barely tested. No measured case had a halogen, a precursor or a large ligand, or was on Mo or a compound.", "That check is of clean faces. Among spectators only two values were checked, water's binding among O on Ru and CO's barrier to burning among O on Rh (with 0.44 of a layer, against the measured 0.5), and the mean absolute error was 0.18 eV (20% of the mean size) in rev-vdW-DF2, 0.33 (37%) in r²SCAN+rVV10, 0.18 (21%) in optB88-vdW and 0.27 (30%) in RPBE. These are too few for a pass.", "A lower arrangement may exist. A fragment that is no step's reactant has seldom had such a start.", "Of 161 random states and tops on covered faces, a search twice as long from another seed found one lower by over 0.1 eV for 29 (18%), by 1.12 eV at most, and only a higher one for 25. It found one for 1 of the 2 that had none.", "In 14 random cases with no spin in the narrower cells, VASP's r²SCAN+rVV10 gave the saddles' heights over their two ends within 0.008 eV of this program's on average (1.0% of their mean size), and 0.04 eV at worst."], "search": "The learned potential PET-MAD relaxed 73 starts, and then 32 changes to the lowest. Some were set aside, as a spectator broke up (5 starts); it bonded to a spectator (1 start). Another learned potential relaxed the lowest again. DFT relaxed 4 of the proposed structures.", "reaction": "CH4(g) + H2O(g) → CH2OH* + 1.5 H2(g)", "its_energy_eV": {"covered": {"rev-vdW-DF2": 0.92, "r²SCAN+rVV10": 0.88, "optB88-vdW": 0.96, "RPBE": 2.06, "range": "1.18 eV, 98% of their mean size (0.08 eV without RPBE)", "signs": "agree"}, "clean": {"rev-vdW-DF2": 0.78, "r²SCAN+rVV10": 0.74, "optB88-vdW": 0.83, "RPBE": 1.71}}, "rise_from_the_clean_face_eV": {"rev-vdW-DF2": 0.14, "r²SCAN+rVV10": 0.14, "optB88-vdW": 0.13, "RPBE": 0.36, "range": "0.23 eV, 119% of their mean size (0.01 eV without RPBE)", "signs": "agree"}, "in_rev-vdW-DF2": {"bonded": "C to 2 Ru; H to 1 Ru; O to 1 Ru", "bonded_on_the_clean_face": "C to 2 Ru; H to 1 Ru; O to 1 Ru", "bonds_to_the_slab_Å": {"C1–Ru(s)": [2.14, 2.36], "H3–Ru(s)": [1.95], "O4–Ru(s)": [2.3]}, "own_bonds_Å": {"C1–H2": 1.1, "C1–H3": 1.16, "C1–O4": 1.48, "O4–H5": 0.98}, "bader_charge_e": -0.34, "bader_charges_e": {"C1": 0.12, "H2": 0.03, "H3": -0.02, "O4": -1.02, "H5": 0.55}, "work_function_eV": {"the_layer_alone": 3.76, "with_it": 3.64}, "wavenumbers_cm-1": "162 177 271 293 446 538 599 789 1014 1185 1207 1429 2325 2907 3460", "to_the_nearest_spectators_Å": ["H2–H(l) 2.08", "O4–H(l) 2.43", "H3–H(l) 2.64"], "structure_Å": "C1 0.00 0.00 1.70; H2 0.31 0.66 2.53; H3 0.80 -0.84 1.79; O4 -1.24 -0.72 2.08; H5 -1.93 -0.04 2.20; Ru(s) 0.99 -1.13 -0.12; Ru(s) -0.32 1.16 -0.07; Ru(s) -1.73 -1.13 -0.12; H(l) -1.06 2.20 2.86; H(l) -0.17 -2.87 2.52; H(l) 2.97 0.58 2.28"}, "notes": ["Some of the clean face's values are from a cell of another width."], "run_times": ["a search for a fragment's layers with the learned potential PET-MAD (244 atoms): 4,527 s on 16 vCPUs (AMD EPYC).", "anneals by molecular dynamics, and relaxations with a learned potential, and not DFT (148 atoms): 138 s on one shared H100.", "relaxations with a learned potential, and not DFT, 2 runs (148 to 153 atoms): 2 s each on one shared H100.", "rev-vdW-DF2 relaxation of a slab in our DFT code, 8 runs (148 to 153 atoms): 374 to 856 s each on 16 vCPUs (AMD EPYC, Intel Xeon).", "rev-vdW-DF2 single point on a slab in our DFT code, with a search for lower electronic states, 4 runs (148 to 153 atoms): 71 to 1,768 s each on 16 vCPUs (AMD EPYC, Intel Xeon).", "a search for a fragment's poses with the learned potential PET-MAD (105 atoms): 283 s on 16 vCPUs (Intel Xeon).", "a search for a fragment's poses among spectators with the learned potential PET-MAD (153 atoms): 914 s on 16 vCPUs (Intel Xeon).", "r²SCAN+rVV10 single point on a slab in our DFT code, with a search for lower electronic states, 2 runs (148 to 153 atoms): 360 to 371 s each on 16 vCPUs (AMD EPYC).", "optB88-vdW single point on a slab in our DFT code, with a search for lower electronic states, 2 runs (148 to 153 atoms): 160 to 243 s each on 16 vCPUs (AMD EPYC, Intel Xeon).", "RPBE single point on a slab in our DFT code, with a search for lower electronic states, 2 runs (148 to 153 atoms): 97 to 239 s each on 16 vCPUs (AMD EPYC, Intel Xeon).", "rev-vdW-DF2 force constants of an adsorbate by finite differences in our DFT code (153 atoms): 1,008 s on 16 vCPUs (AMD EPYC)."]}